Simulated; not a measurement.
{"step": "SiHCH2CHCH2* → SiCH2CHCH2* + H*", "face": "CoSi(100)", "about": "Part of a network of reactions for the thermal atomic layer deposition of CoSi on itself. The slab was cut from the crystal at rev-vdW-DF2's lattice (a = 4.419 Å), and is 7.5 Å thick, with its lowest 50% of atoms held and Co and Si outermost. In rev-vdW-DF2 it had the lowest surface energy, by only 1 to 3%, of 29 endings of 6 low-index faces that aren't polar, each in its smallest cell, at chemical potentials midway between those of the film's equilibria with its two neighbouring solids. In rev-vdW-DF2's tests of this slab with Cl, CO and an adatom, a finer k-mesh than the energies' moved an energy of adsorption by up to 0.008 eV (0.5%), a wider cell (where the site was the same) by 0.005 eV (0.3%), and more held layers by 0.01 eV (0.7%), where the percentages are of those energies' mean size. The clean slab has no moment in rev-vdW-DF2, but r²SCAN+rVV10 has a magnetic state that is 20 meV an atom lower, which isn't used.", "method": "Plane-wave PAW DFT in our DFT code. rev-vdW-DF2 made the structures and vibrations, from starts that learned potentials proposed, and r²SCAN+rVV10, optB88-vdW and RPBE are single points on those structures. optB88-vdW is close kin to rev-vdW-DF2, so their agreement shows little, and RPBE has no dispersion, so it binds large fragments too weakly. A star marks what is adsorbed. Each fragment is alone in its cell on a clean face, where a film that grows is crowded and rough. Energies are electronic, with no zero-point energy unless they say so. The slab is Co48Si48, with its lowest 48 atoms held, in a cell of 1.17 nm² by 25 Å, with a dipole correction. Its k-mesh is 2×2 shifted for structures and 3×3 for energies, which are extrapolated from a Gaussian smearing of 0.2 eV. Each energy had a search for lower electronic states. rev-vdW-DF2's also tested for a magnet, and the other methods have spin only where it found one. Wavenumbers are with the slab held still, so by the reduced mass the stretch of a bond to one of its atoms is too low, by up to about half where that atom is much the lighter. Reactants and products are each at their lowest found, and apart, from runs that aren't among those timed here. Atoms count as bonded within 1.22 times the sum of their covalent radii plus 0.1 Å, and hollows of different stacking aren't told apart.", "search": "The learned potential PET-MAD began 18 scans and 40 guesses with the bonds half made, and refined the lowest, which it also tried at 24 other places. Another learned potential climbed from 32 copies of the lowest tops. DFT tried 2 of the lowest paths, and a lower one may exist. Moves between sites and conformers are taken to be faster than the step. One calculator jumped between all these structures, which is the likely cause of any warning on its trajectory's energy.", "known_errors": ["Against 15 barriers of small molecules on Ru, Rh, Ir and NiAl, derived from measurements (three are those of functionals that match molecular beams, one of them RPBE), the mean absolute error was 0.41 eV (46% of the mean size) in rev-vdW-DF2, 0.50 (55%) in r²SCAN+rVV10, 0.35 (39%) in optB88-vdW and 0.16 (18%) in RPBE. On average rev-vdW-DF2 put the 7 from the gas 0.56 eV (77%) too low, the 5 splittings on the surface 0.29 eV (31%) too low and the 3 recombinations 0.28 eV (22%) too high. In rev-vdW-DF2, 29 differences between them of over 0.2 eV (0.87 on average) were 58% off, and 86% had the right sign. So rev-vdW-DF2 missed our pass mark (0.2 eV and 25%, with differences under 50% off and 85% right in sign). RPBE met it. Trends between faces are barely tested. No measured case had a halogen, a precursor or a large ligand, or was on Mo or a silicide.", "A random 162 steps were searched again on PET-MAD alone, about three times as hard and from another seed. In rev-vdW-DF2 its top was over 0.1 eV lower (about 14% of a typical barrier) in 24, and that much higher in 11. Only 10 of the lower ones were converged saddles that lead to the products, and those were at most 0.5 eV lower.", "As a test of the program alone, VASP made r²SCAN+rVV10 single points on the same structures for 1099 steps of smaller fragments without spin. Its barriers differed from our DFT code's by a mean 0.004 eV (0.6% of their mean size), and by at most 0.03."], "outcome": "The top is a saddle that was converged on DFT's forces, with a negative curvature along its mode. DFT relaxations from its two sides gave the structures before and after it. Those could stop at 0.05 eV/Å, so either may be a shelf and no true minimum.", "top_above_the_reactants_eV": {"rev-vdW-DF2": 0.31, "r²SCAN+rVV10": 0.34, "optB88-vdW": 0.31, "RPBE": 0.3, "range": "0.04 eV, 13% of their mean size (0.03 eV without RPBE)"}, "reaction_energy_eV": {"rev-vdW-DF2": 0.24, "r²SCAN+rVV10": 0.31, "optB88-vdW": 0.23, "RPBE": 0.22, "range": "0.09 eV, 36% of their mean size (0.08 eV without RPBE)", "signs": "agree"}, "rates": {"about": "By transition-state theory, at kT/h over the highest in free energy of the top and the two sides, with no tunnelling, diffusion or count of equivalent paths. Where two fragments meet, a constant is per site, and is to be multiplied by both coverages. The adsorbate's atoms vibrate harmonically on a rigid slab, with imaginary modes and those under 50 cm⁻¹ raised to that, which understates the entropy of what is loosely bound.", "°C": [200, 300, 400], "forward": {"rev-vdW-DF2_zero_point_change_to_the_top_eV": -0.04, "rev-vdW-DF2_prefactor_over_the_top_at_300_°C_per_s": "1.9e+13", "log10_rate_constant_per_s": {"rev-vdW-DF2": [10.4, 10.9, 11.3], "r²SCAN+rVV10": [9.9, 10.5, 11.0], "optB88-vdW": [10.3, 10.9, 11.3], "RPBE": [10.5, 11.0, 11.4], "range": [0.6, 0.5, 0.4], "range_without_RPBE": [0.5, 0.4, 0.3]}}, "backward": {"rev-vdW-DF2_zero_point_change_to_the_top_eV": -0.03, "rev-vdW-DF2_prefactor_over_the_top_at_300_°C_per_s": "1.6e+13", "log10_rate_constant_per_s": {"rev-vdW-DF2": [12.8, 12.9, 13.0], "r²SCAN+rVV10": [13.0, 13.1, 13.1], "optB88-vdW": [12.6, 12.8, 12.9], "RPBE": [12.6, 12.8, 12.9], "range": [0.4, 0.3, 0.2], "range_without_RPBE": [0.4, 0.3, 0.2]}}}, "in_rev-vdW-DF2": {"apart": {"SiHCH2CHCH2*": "C to 1 Co (×2); Si to 2 Co and 3 Si; H to 1 Co", "SiCH2CHCH2*": "C to 1 Co (×2); Si to 2 Co and 3 Si", "H*": "H to 1 Co and 1 Si"}, "along_the_path": {"before": {"eV_against_the_top_on_the_structures_mesh": -0.07, "parting_Si9–H10_Å": 1.7, "bonded": "C to 1 Co (×2); Si to 2 Co and 3 Si; H to 1 Co"}, "top": {"eV_against_the_top_on_the_structures_mesh": 0.0, "parting_Si9–H10_Å": 2.25, "bonded": "C to 1 Co (×2); Si to 2 Co and 3 Si; H to 1 Co"}, "after": {"eV_against_the_top_on_the_structures_mesh": -0.09, "parting_Si9–H10_Å": 3.09, "bonded": "C to 1 Co (×2); Si to 2 Co and 3 Si; H to 1 Co and 1 Si"}}, "at_the_top": {"bonds_to_the_slab_Å": {"C1–Co(s)": [2.09], "C4–Co(s)": [2.15], "Si9–Co(s)": [2.23, 2.26], "Si9–Si(s)": [2.6, 2.65, 2.67], "H10–Co(s)": [1.52]}, "own_bonds_Å": {"C1–C4": 1.41, "C4–C6": 1.5, "C6–Si9": 1.92}, "bader_charge_e": 0.12, "bader_charges_e": {"C1": -0.14, "C4": -0.1, "C6": -0.61, "Si9": 1.02}, "work_function_eV": {"clean": 4.79, "with_it": 4.29}, "d_band_centre_of_the_bonded_atoms_when_clean_eV": -1.15, "largest_move_of_a_slab_atom_Å": 0.25, "wavenumbers_cm-1": "293i 98 115 124 168 229 273 351 389 399 433 659 715 757 867 909 936 1005 1095 1152 1205 1350 1390 1456 1815 2946 2990 3003 3036 3074", "structure_Å": "C1 0.00 0.00 2.12; H2 -0.77 0.75 2.32; H3 -0.27 -1.01 2.45; C4 1.35 0.41 2.16; H5 1.56 1.48 2.19; C6 2.45 -0.47 2.69; H7 2.05 -1.41 3.12; H8 3.05 0.04 3.46; Si9 3.55 -0.96 1.20; H10 3.83 -3.15 1.61; Co(s) 0.69 0.01 0.15; Co(s) 3.10 -0.56 -0.95; Si(s) 5.31 -1.46 -0.74; Si(s) 1.53 -2.12 -0.07; Si(s) 4.73 1.08 0.13; Co(s) 3.75 -2.93 0.10"}}, "run_times": ["a search for a fragment's poses with the learned potential PET-MAD (106 atoms): 638 s on 16 vCPUs (AMD EPYC).", "a search for a step's saddles with the learned potential PET-MAD (106 atoms): 1,754 s on 16 vCPUs (AMD EPYC).", "rev-vdW-DF2 search for a saddle and its ends in our DFT code, with the learned potential PET-MAD choosing the steps (106 atoms): 642 s on 16 vCPUs (AMD EPYC).", "rev-vdW-DF2 relaxation of a slab in our DFT code (96 atoms): 26 s on 16 vCPUs (AMD EPYC).", "rev-vdW-DF2 single point on a slab in our DFT code, with a search for lower electronic states, 3 runs (96 to 106 atoms): 18 to 613 s each on 16 vCPUs (AMD EPYC).", "r²SCAN+rVV10 single point on a slab in our DFT code, with a search for lower electronic states, 2 runs (96 to 106 atoms): 173 to 272 s each on 16 vCPUs (AMD EPYC).", "optB88-vdW single point on a slab in our DFT code, with a search for lower electronic states, 2 runs (96 to 106 atoms): 42 to 68 s each on 16 vCPUs (AMD EPYC).", "RPBE single point on a slab in our DFT code, with a search for lower electronic states, 2 runs (96 to 106 atoms): 36 to 73 s each on 16 vCPUs (AMD EPYC, Intel Xeon).", "searches for saddles and their ends with a learned potential, and not DFT (106 atoms): 33 s on one shared H100.", "rev-vdW-DF2 force constants of an adsorbate by finite differences in our DFT code, 2 runs (106 atoms): 716 to 737 s each on 16 vCPUs (AMD EPYC)."]}